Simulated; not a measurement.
{"formula": "Ta3Nb", "space_group": "P4/mmm", "property": "Bader charges", "method": {"name": "r²SCAN, with Bader's analysis of the density", "program": "our DFT code", "known_error": "In our tests on over 100 crystals, our DFT code's and VASP's mean charges of an element differed by 0.01 e in the median, and by about 0.3 e at most, in perchlorates, where our DFT code's match a calculation with all the electrons."}, "notes": ["A Bader charge is not an oxidation state: in a salt it's usually smaller, and in an alloy it also counts how the atoms share the space.", "Our own script averages the atoms' charges, and gives any maximum of the density on a bond between two like atoms of a non-metal or metalloid to those atoms.", "Electrons between the atoms, as in an electride, count as an atom's unless the density has a maximum there.", "The values leave out spin–orbit coupling."], "structure": {"cell": {"a": 4.674, "c": 3.304}, "sites": [["Ta", "1a", 0, 0, 0], ["Ta", "2e", 0, 0.5, 0.5], ["Nb", "1c", 0.5, 0.5, 0]], "relaxed_in": "r²SCAN", "starting_structure": "a calculated one from the Alexandria database"}, "values": {"mean_charges_e": {"Ta": -0.05, "Nb": 0.16}, "mean_basin_volumes_Å3": {"Ta": 18.4, "Nb": 16.9}}, "ground_state": {"method": "r²SCAN", "program": "our DFT code", "energy_above_hull_meV_per_atom": 9, "magnetic_order": "none"}, "run_times": {"this_property": ["Our DFT code, r²SCAN single point with Bader charges (4 atoms, 2,744 k-points): 24 s on 4 vCPUs (AMD EPYC)."]}}